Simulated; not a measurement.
{"formula": "Rb3CeNb2O8", "space_group": "P-3m1", "property": "band gap", "method": {"name": "HSE06, without phonons or spin–orbit coupling", "program": "dft", "known_error": "We have no test on such magnets, and in our tests on 44 magnetic insulators of 3d metals HSE06 missed the measured gap by 0.7 eV on average."}, "notes": ["The remaining notes are on the crystal's structure and ground state.", "r²SCAN+U can choose the wrong magnetic order, or give one to a crystal that really has none."], "caution": "The crystal's structure or ground state is in some doubt; see the notes after the results.", "structure": {"cell": {"a": 6.314, "c": 7.971}, "sites": [["Rb", "1a", 0, 0, 0], ["Rb", "2d", "1/3", "2/3", 0.3226], ["Ce", "1b", 0, 0, 0.5], ["Nb", "2d", "1/3", "2/3", 0.7665], ["O", "2d", "1/3", "2/3", 0.9909], ["O", "6i", 0.1737, 0.8263, 0.681]], "relaxed_in": "r²SCAN+U (U = 1 eV on Ce)", "starting_structure": "a calculated one, made by putting other elements into a structure from the Materials Project or the Crystallography Open Database and relaxing it with the learned potential PET-OMat"}, "values": {"band_gap_eV": 3.45, "gap_type": "direct", "valence_top_at": "Γ", "conduction_bottom_at": "Γ", "least_direct_gap_eV": 3.45, "sizes_of_the_largest_moments_within_atomic_spheres_μB": {"Ce": 0.94}}, "ground_state": {"method": "r²SCAN+U", "program": "dft", "energy_above_hull_meV_per_atom": 1, "band_gap_eV": 1.86, "magnetic_order": "ferromagnetic", "kind_of_order_is_decided_in_this_method": false}, "notes_on_the_results": {"notes": ["Both edges belong to the majority spin.", "The valence bands are as high at K, to within 0.01 eV.", "The remaining notes are on the crystal's structure and ground state.", "The magnetic order is undecided, since the lowest states are too close to rank with confidence."]}, "run_times": {"this_property": ["HSE06 single point with band energies (14 atoms, 36 k-points, bands at 3 k-points, spin-polarised): 80 s on 16 vCPUs (AMD EPYC)."]}}